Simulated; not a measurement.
{"formula": "CsPb(BF4)Cl2", "space_group": "P-4m2", "property": "spin–orbit splittings at the band edges", "method": {"name": "r²SCAN with spin–orbit coupling", "program": "dft", "known_error": "In our tests on 11 semiconductors with no atom heavier than tellurium, r²SCAN's split-off energies were typically 5% under the measured ones (in Carrier and Wei, arXiv:cond-mat/0403409), while its gaps are usually too narrow, and its spin splittings have had only one test against measurement (Sakano et al., arXiv:1205.3005)."}, "notes": ["The bands, and so the gap, were made self-consistent with spin–orbit coupling, with no atom moved.", "Coordinates of k are in the reciprocal axes of the conventional cell.", "The remaining notes are on the crystal's structure and ground state.", "Without spin–orbit coupling, the gap in r²SCAN of a halide of Tl or Pb is typically about 10% too narrow.", "With spin–orbit coupling a gap in r²SCAN is usually too narrow, so it needn't be nearer the real one than the gap without."], "values": {"r²SCAN_gap_without_the_coupling_eV": 3.98, "r²SCAN_gap_with_the_coupling_eV": 2.84, "valence_top_at": "M", "conduction_bottom_at": "near k = (0.37, 0.37, 0.5)", "valence_spin_splitting_meV": 0, "valence_spin_splitting_coefficient_α_eV_Å": "under 0.05", "conduction_spin_splitting_meV": 1700}, "structure": {"cell": {"a": 5.456, "c": 6.699}, "sites": [["Cs", "1a", 0, 0, 0], ["Pb", "1c", 0.5, 0.5, 0.5], ["B", "1b", 0.5, 0.5, 0], ["Cl", "2g", 0, 0.5, 0.3729], ["F", "4k", 0.2909, 0.5, 0.878]], "relaxed_in": "r²SCAN", "starting_structure": "a calculated one from the Alexandria database"}, "ground_state": {"method": "r²SCAN", "program": "dft", "energy_above_hull_meV_per_atom": 21, "magnetic_order": "none"}, "notes_on_the_results": {"notes": ["Without the coupling, neither edge is a threefold level that lies clear of the other bands, so no split-off energy is given.", "Spins at the valence edge: the band's two branches lie within 1 meV of each other. Near M they have no splitting that is linear in k, or one with a coefficient under 0.05 eV Å. The fit gives about 0.042, which is too small to be resolved here.", "Spins at the conduction edge: the next level's spin isn't opposed to the edge's. The edge and the nearest level with an opposed spin lie 1.67 eV apart. The edge is a valley away from the k-points at which time reversal makes them meet, so it has no linear coefficient. Of such points the band comes nearest to the edge at A, 189 meV higher, near which its branches part by 2αk, with α of 1.88 eV Å across [0 0 1] and next to nothing along it."]}, "run_times": {"this_property": ["r²SCAN+SOC single point with band energies (9 atoms, 54 k-points, with a search for the band edges over many further k-points): 41 s on 16 vCPUs (Intel Xeon)."]}}